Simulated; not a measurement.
{"molecule": "C2N2", "what": "The cross section and rate for the ionisation of cyanogen by electrons, with its polarisability, in the gas", "formula": "C2N2", "smiles": "N#CC#N", "about": "Each species is calculated as one molecule in vacuum, in its lowest form found. Molecules are chosen to fill series, and some have never been made.", "series": ["The ions of the nitriles XCN, in the gas"], "method": {"structure": "The lowest form found of the neutral, a singlet, from starts that the learned potential OrbMol-v2 proposed. It was relaxed in ωB97X-D3(BJ), in PySCF.", "cross_section": "The binary-encounter-Bethe (BEB) model of Kim and Rudd (Phys. Rev. A 50, 3954), a formula with no fitted constant, on the binding and kinetic energies of Hartree–Fock orbitals from PySCF 2.15.1. Those are in def2-TZVP. The level with the largest share (100%) of the orbital that ωB97X-D3(BJ)'s ion lacks is moved to ωB97M-V's vertical ionisation energy, as is any that lies above that, and the others keep Hartree–Fock's energies, which are often too deep. The rates depend strongly on those levels, so they're rougher than the peak. It's the total over all the ions that a collision gives, but leaves out excitation followed by autoionisation. Orbitals of like energies are listed together.", "on_G₀W₀'s_levels": "The same sum, on ωB97X-D3(BJ)'s orbitals in that basis, with their binding energies from PySCF's G₀W₀ (density-fitted, by analytic continuation), and with no level moved. Each estimates a band of the photoelectron spectrum, without spin–orbit coupling, though beyond about 20 eV a real band often breaks up into satellites. Levels that DFT puts deeper than 40 eV only keep DFT's energies, and are marked so. A level's make-up is Löwdin's, in the free atoms' orbitals.", "dipole_and_polarisability": "ωB97M-V without its VV10 term, in PySCF, with all electrons in x2c-TZVPPall and diffuse functions. The polarisability is the electronic part alone, from the dipole in small static fields."}, "checks_against_measurements": ["On 13 measured peak cross sections of main-group molecules (etchants, CO2 and halides of Si, Ga, Ge and Sn), BEB on Hartree–Fock's levels is off by a mean of 1.54 Å² (20.6%), and it misses the limits that were set beforehand (20% in values, 50% in their differences, and 85% of those with the right sign). Its mean signed error is -9.8%, and its largest is 3.71 Å². Its differences between related molecules are 38% off, and 10 of the 11 that are clearly not zero have the right sign. On those 13, BEB on G₀W₀'s levels is off by 22.7%, and misses the limits too. On 7 more (alcohols, oxides of nitrogen and C2H2), which are too few to judge, the two are off by 12.5% and 20.6%, or 16.1% and 19.5% with a rough value for SiMe4.", "The rates, and the cross sections away from the peak, aren't checked.", "On 240 measured photoelectron bands up to 20 eV, of 50 small closed-shell molecules with no metal (matched in order), G₀W₀ is off by a mean of 0.24 eV (1.6%) and at most 1.0 eV, which passes the limit of 3% that was set beforehand. On 58 measured first bands of closed shells, many with heavy atoms, G₀W₀ is off by a mean of 0.15 eV (1.3%) and at most 0.5 eV, which passes the limit of 3% that was set beforehand. Radicals' aren't checked.", "On 16 measured polarisabilities (of hydrides, halides, three metallocenes and OsO4), ωB97M-V is off by a mean of 0.31 Å³ (3.6%), which passes the limit of 6% that was set beforehand, as do its trends. Its mean signed error is -2.2%, and its largest is 0.93 Å³. Its differences between related molecules are 11% off, and 23 of the 23 that are clearly not zero have the right sign."], "vertical_ionisation_energy_eV": {"ωB97M-V": 13.33, "PBE0-D3(BJ)": 13.26, "r²SCAN-D4": 13.17, "B2GP-PLYP-D3(BJ)": 13.66, "CCSD(T)": 13.67}, "Hartree–Fock_orbitals_[binding_eV,kinetic_eV,electrons]": [[13.6, 40.3, 4, "moved to the ionisation energy"], [16.4, 34.4, 4], [17.0, 55.4, 2], [17.4, 56.9, 2], [26.6, 47.8, 2], [35.2, 61.4, 4], [308.9, 435.6, 4], [425.9, 602.2, 4]], "BEB_cross_section_Å²": {"15 eV": 0.195, "20 eV": 1.18, "30 eV": 3.01, "50 eV": 4.79, "70 eV": 5.37, "100 eV": 5.47, "200 eV": 4.6, "500 eV": 2.82, "1000 eV": 1.74}, "its_peak": {"eV": 89, "Å²": 5.49}, "BEB_rate_coefficient_for_Maxwellian_electrons_m³_per_s": {"kT = 2 eV": {"value": 3e-17, "with_the_methods'_highest_and_lowest_ionisation_energies": [2.5e-17, 3.2e-17]}, "kT = 3 eV": {"value": 4.2e-16, "with_the_methods'_highest_and_lowest_ionisation_energies": [3.7e-16, 4.4e-16]}, "kT = 5 eV": {"value": 4.1e-15, "with_the_methods'_highest_and_lowest_ionisation_energies": [3.8e-15, 4.2e-15]}, "kT = 10 eV": {"value": 2.8e-14, "with_the_methods'_highest_and_lowest_ionisation_energies": [2.7e-14, 2.9e-14]}}, "on_G₀W₀'s_levels": {"G₀W₀_levels_[binding_eV,kinetic_eV,electrons,make-up]": [[13.6, 42.7, 4, "64% N 2p, 34% C 2p"], [14.9, 56.0, 2, "66% N 2p, 28% N 2s"], [15.3, 57.7, 2, "65% N 2p, 29% N 2s"], [15.9, 35.8, 4, "57% C 2p, 37% N 2p"], [24.0, 49.4, 2, "66% C 2p, 23% C 2s"], [30.2, 64.1, 2, "43% N 2s, 28% C 2p"], [30.8, 61.0, 2, "42% C 2s, 42% N 2s"], [282.6, 435.1, 4, "99% C 1s", "DFT's"], [394.2, 601.4, 4, "100% N 1s", "DFT's"]], "BEB_cross_section_Å²": {"15 eV": 0.152, "20 eV": 1.36, "30 eV": 3.29, "50 eV": 5.21, "70 eV": 5.81, "100 eV": 5.89, "200 eV": 4.94, "500 eV": 3.02, "1000 eV": 1.86}, "its_peak": {"eV": 88, "Å²": 5.92}, "BEB_rate_coefficient_for_Maxwellian_electrons_m³_per_s": {"kT = 2 eV": 3.2e-17, "kT = 3 eV": 4.6e-16, "kT = 5 eV": 4.5e-15, "kT = 10 eV": 3.1e-14}, "agreement": "Its first level, at 13.60 eV, is 2% above ωB97M-V's vertical ionisation energy. Its peak is 8% above that on Hartree–Fock's levels, and its rate at kT = 3 eV is 10% above theirs."}, "in_ωB97M-V": {"dipole_moment_D": 0.0, "mean_polarisability_Å³": 4.89}, "atoms_in_ωB97X-D3(BJ)_Å": "N 0.000 0.000 0.000; C -1.045 0.299 -0.371; C -2.312 0.662 -0.820; N -3.357 0.961 -1.191", "run_times": ["ωB97X-D3(BJ) relaxations of a neutral species, with its vibrations, and its single points in four functionals and with spin–orbit coupling, and its ions at that structure, its Hartree–Fock orbitals and its dipole in small fields, in PySCF (4 atoms): 113 s on 4 vCPUs (AMD EPYC).", "ωB97X-D3(BJ) single points of a neutral and its cation, with the neutral's Hartree–Fock orbitals and G0W0 levels, in PySCF (4 atoms): 11 s on 4 vCPUs (AMD EPYC)."]}